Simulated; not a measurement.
{"formula": "BaPd2SnSb", "space_group": "P4/nmm", "property": "orbital make-up of the electronic states", "method": {"name": "r²SCAN, with Löwdin's projections of the states", "program": "our DFT code", "known_error": "In our tests on 61 crystals, our DFT code and VASP agreed within 0.05 eV on a centre and 1 point on a share nine times in ten, but another choice of orbitals often changes a share by 10 to 60% of itself, and typically moves a centre by 0.1 eV, or by 0.3 for an early metal's d and 0.7 for a metal's p."}, "notes": ["Our DFT code projects the states on free atoms' orbitals, made orthogonal by Löwdin's method, and our own script averages over energy, so counts and shares are approximate.", "A shell's centre is the mean energy of the middle 80% of its filled states, over all its element's atoms, and its marks are the means around their 10% and 90% points. Its count includes its share of the bonds, so a formally empty shell has one too.", "Energies are from the Fermi level, and states are counted down to −12 eV, or −17 for Ba 5p, Sn 5s, Sn 5p, Sb 5s and Sb 5p. A shell may have gaps between its marks, so its centre is a mean and needn't be a level. Weight in a distant band can pull a mark far out, and the centre too.", "Densities of states are of both spins, and are converged to about 5%, except beside narrow peaks and in dips. Those at the Fermi level are averaged over about 0.1 eV, so beside a steep edge they take in its tail.", "The rest of the states lies in shells that aren't named, such as most elements' outer s, or in no orbital, as between the atoms. Most metals' empty p shells aren't projected on, so their neighbours' counts and shares take in part of that weight.", "The empty d shell of Ba is projected on for the shares, and not for the counts.", "The d shell of Ba is wide enough to take in part of the neighbours' states, so its weight at the Fermi level can be too high.", "These states are calculated without spin–orbit coupling, which would split Ba 5p, Sb 5p and Sn 5p."], "caution": "The crystal's structure or ground state is in some doubt; see the notes after the results.", "values": {"filled_shells": {"Ba 5p": {"electrons_per_atom": 6.0, "centre_eV": -13.62, "lower_mark_eV": -13.8, "upper_mark_eV": -12.9}, "Pd 4d": {"electrons_per_atom": 9.4, "centre_eV": -3.18, "lower_mark_eV": -4.4, "upper_mark_eV": -1.9}, "Sn 5s": {"electrons_per_atom": 1.5, "centre_eV": -7.49, "lower_mark_eV": -8.5, "upper_mark_eV": -2.5}, "Sn 5p": {"electrons_per_atom": 2.9, "centre_eV": -2.59, "lower_mark_eV": -4.6, "upper_mark_eV": -0.4}, "Sb 5s": {"electrons_per_atom": 1.7, "centre_eV": -9.43, "lower_mark_eV": -11.1, "upper_mark_eV": -3.6}, "Sb 5p": {"electrons_per_atom": 3.7, "centre_eV": -3.13, "lower_mark_eV": -6.0, "upper_mark_eV": -0.7}}, "states_at_the_fermi_level_per_eV_per_atom": 0.51, "mean_states_per_eV_per_atom_in_ranges_from_the_fermi_level": {"−1.5 to 0 eV": 0.55, "−0.3 to 0 eV": 0.41, "0 to 0.3 eV": 0.53, "0 to 1.5 eV": 0.44}, "shares_at_the_fermi_level_percent": {"Sn 5p": 32, "Pd 4d": 22, "Ba 5d": 18, "Sb 5p": 17, "Sb 5s": 3, "Sn 5s": 2, "the rest": 7}, "states_at_the_fermi_level_per_eV_per_atom_of_its_element": {"Ba 5d": 0.46, "Pd 4d": 0.28, "Sn 5s": 0.058, "Sn 5p": 0.82, "Sb 5s": 0.068, "Sb 5p": 0.43}}, "structure": {"origin_choice": 2, "cell": {"a": 4.866, "c": 10.445}, "sites": [["Ba", "2c", 0.25, 0.25, 0.2508], ["Pd", "2a", 0.75, 0.25, 0], ["Pd", "2c", 0.25, 0.25, 0.6219], ["Sn", "2c", 0.25, 0.25, 0.8873], ["Sb", "2b", 0.75, 0.25, 0.5]], "relaxed_in": "r²SCAN", "starting_structure": "a calculated one from the Open Quantum Materials Database"}, "ground_state": {"method": "r²SCAN", "program": "our DFT code", "energy_above_hull_meV_per_atom": 40, "magnetic_order": "none"}, "notes_on_the_results": {"notes": ["Within 1.5 eV of the Fermi level the density of states, per eV and atom and averaged over about 0.1 eV, is highest (0.83) at −1.35 eV. Within 1.5 eV of the Fermi level it is lowest (0.32) at +0.90 eV.", "The remaining notes are on the crystal's structure and ground state.", "The crystal lies 40 meV per atom above another structure of this formula, one from OQMD in space group P2_1/m."]}, "run_times": {"this_property": ["Our DFT code, r²SCAN single point with density of states, 2 runs (10 atoms, 196 k-points, 1,372-point k-mesh for the density of states): 33 to 36 s each on 16 vCPUs (Intel Xeon).", "Of these, the runs added for the analysis of the shells (methods run: r²SCAN) used 9.6 vCPU-minutes.", "Of these, the runs added for the analysis of the Fermi level (methods run: r²SCAN) used 8.8 vCPU-minutes.", "A calculation may also rest on runs that weren't added for it."]}}